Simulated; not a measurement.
{"formula": "CrSi4O10", "space_group": "P-1", "property": "band gap", "method": {"name": "HSE06, without phonons or spin–orbit coupling", "program": "dft", "known_error": "In our tests on 44 magnetic insulators of 3d metals, HSE06 missed the measured gap, mostly an edge of absorption, by 0.7 eV on average, and was usually too wide."}, "notes": ["The least direct gap is taken within one spin.", "Excitations within a partly filled d shell can absorb light far below this gap.", "Coordinates of k are in the reciprocal axes of the conventional cell.", "The remaining notes are on the crystal's structure and ground state.", "r²SCAN+U can choose the wrong magnetic order, or give one to a crystal that really has none."], "caution": "The crystal's structure or ground state is in some doubt; see the notes after the results.", "values": {"band_gap_eV": 3.72, "gap_type": "indirect, but nearly direct", "valence_top_at": "zone-boundary point k = (0, 0, 0.5)", "conduction_bottom_at": "zone-boundary point k = (0, 0.5, 0)", "least_direct_gap_eV": 3.75, "least_direct_gap_at": "zone-boundary point k = (0, 0, 0.5)", "sizes_of_the_largest_moments_within_atomic_spheres_μB": {"Cr": 1.57}}, "structure": {"cell": {"a": 7.128, "b": 8.086, "c": 9.506, "alpha": 109, "beta": 102.49, "gamma": 108.19}, "sites": [["Cr", "2i", 0.2195, 0.1769, 0.0865], ["Si", "2i", 0.0985, 0.8992, 0.2626], ["Si", "2i", 0.2709, 0.6012, 0.2513], ["Si", "2i", 0.3318, 0.1193, 0.7721], ["Si", "2i", 0.4737, 0.7993, 0.611], ["O", "2i", 0.1039, 0.1103, 0.6862], ["O", "2i", 0.0684, 0.9657, 0.1141], ["O", "2i", 0.1059, 0.6919, 0.2055], ["O", "2i", 0.1519, 0.3742, 0.1316], ["O", "2i", 0.3456, 0.9206, 0.6803], ["O", "2i", 0.3235, 0.6351, 0.4352], ["O", "2i", 0.3189, 0.0551, 0.4036], ["O", "2i", 0.3591, 0.1516, 0.9559], ["O", "2i", 0.5157, 0.3003, 0.7782], ["O", "2i", 0.5549, 0.7129, 0.7291]], "relaxed_in": "r²SCAN+U (U = 1 eV on Cr)", "starting_structure": "a calculated one from the Materials Project"}, "ground_state": {"method": "r²SCAN+U", "program": "dft", "energy_above_hull_meV_per_atom": 95, "band_gap_eV": 2.05, "magnetic_order": "ferromagnetic", "kind_of_order_is_decided_in_this_method": false}, "notes_on_the_results": {"notes": ["Both edges belong to the majority spin.", "The remaining notes are on the crystal's structure and ground state.", "The crystal's relaxation moved far from the starting structure.", "The magnetic order is undecided, since the lowest states are too close to rank with confidence."]}, "run_times": {"this_property": ["HSE06 single point with band energies (30 atoms, 18 k-points, bands at 6 k-points, spin-polarised): 48 s on 16 vCPUs (AMD EPYC)."]}}